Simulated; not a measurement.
{"formula": "Rb(H2SeO3)(HSeO3)", "space_group": "P2_12_12_1", "property": "relaxed structure and ground state", "method": {"name": "revPBE+D3", "program": "dft", "in_general": "The crystal is relaxed with density functional theory in a plane-wave PAW code, using revPBE+D3, with spin. That is revPBE, a GGA functional, with the D3(BJ) correction for dispersion forces. DFT starts from a learned potential's guess (PET-MAD or PET-OMat) where that lies near the starting structure, and from the starting structure too where the guess goes far. A few collinear magnetic orders are tried wherever a moment survives, and the relaxation keeps the starting symmetry unless such an order lowers it. All this is at 0 K, for perfectly ordered crystals, without zero-point energy, spin–orbit coupling or a Hubbard U."}, "values": {"volume_Å3_per_atom": 14.2, "density_g_per_cm3": 3.34, "formation_energy_eV_per_atom": -1.034, "band_gap_eV": 4.19, "least_direct_gap_eV": 4.19, "magnetic_order": "none"}, "structure": {"cell": {"a": 5.993, "b": 6.333, "c": 17.959}, "sites": [["Rb", "4a", 0.0141, 0.0199, 0.3338], ["H", "4a", 0.0283, 0.2505, 0.7168], ["H", "4a", 0.1468, 0.0386, 0.1371], ["H", "4a", 0.2239, 0.7073, 0.5166], ["Se", "4a", 0.0223, 0.9173, 0.9951], ["Se", "4a", 0.035, 0.4484, 0.8563], ["O", "4a", 0.031, 0.4437, 0.4118], ["O", "4a", 0.0514, 0.7233, 0.8323], ["O", "4a", 0.1717, 0.3236, 0.7882], ["O", "4a", 0.2036, 0.5684, 0.545], ["O", "4a", 0.2433, 0.9028, 0.677], ["O", "4a", 0.2493, 0.0688, 0.9789]], "relaxed_in": "revPBE+D3", "starting_structure": "a measured one from the Crystallography Open Database", "before_relaxation": {"space_group": "P2_12_12_1", "cell": {"a": 5.899, "b": 6.243, "c": 17.909}, "sites": [["Rb", "4a", 0.0121, 0.0163, 0.3322], ["H", "4a", 0.0215, 0.252, 0.7205], ["H", "4a", 0.1486, 0.0346, 0.1354], ["H", "4a", 0.232, 0.7093, 0.5114], ["Se", "4a", 0.0191, 0.9187, 0.9914], ["Se", "4a", 0.0337, 0.4536, 0.855], ["O", "4a", 0.027, 0.4393, 0.4147], ["O", "4a", 0.0588, 0.7203, 0.8285], ["O", "4a", 0.1729, 0.3248, 0.7889], ["O", "4a", 0.2067, 0.5674, 0.5417], ["O", "4a", 0.2417, 0.9059, 0.6752], ["O", "4a", 0.2425, 0.0708, 0.9733]]}}, "measured": ["Measured at an unlisted temperature: a = 5.899 Å, b = 6.243 Å and c = 17.909 Å (Kristallografiya 22, 69, 1977; COD 1530500). The relaxed volume is 3.4% larger. In the measured cell, the relaxed fractional coordinates put every atom within 0.11 Å of its measured place."], "notes_on_the_results": {"notes": ["Relaxed Rb(H₂SeO₃)(HSeO₃): space group P2_12_12_1, 48 atoms in the primitive cell, 14.20 Å³ per atom, 3.34 g/cm³", "Neighbours: Rb has 8 O at 2.92 to 3.21 Å [1 more O at 3.76 Å]. H1, H2 and H3 have 1 O at 1.02 to 1.04 Å, and face 1 O at 1.51 to 1.61 Å (O–H···O 171 to 175°). Se1 and Se2 have 3 O at 1.67 to 1.81 Å [SeO₃ trigonal pyramid]. O1 and O6 have 1 H at 1.51 to 1.58 Å on another atom, 1 Se at 1.69 to 1.71 Å and 1 Rb at 3.02 to 3.03 Å. O2 and O4 have 1 H at 1.02 Å, 1 Se at 1.80 to 1.81 Å and 1 Rb at 2.92 to 3.07 Å. O3 has 1 H at 1.61 Å on another atom, 1 Se at 1.67 Å and 2 Rb at 2.99 and 3.16 Å. O5 has 1 H at 1.04 Å, 1 Se at 1.80 Å and 2 Rb at 3.14 and 3.21 Å.", "Formation energy: −1.034 eV per atom, from bcc Rb (space group Im-3m), H₂ molecules, trigonal Se (space group P3_121) and O₂ molecules.", "Magnetism: no moments survive from a start with parallel spins.", "Band gap (revPBE+D3): 4.19 eV, direct, at a point near k = (0, 0.43, 0). The conduction bands are as low at a point near k = (0.27, 0, 0), to within 0.01 eV. Here k is in the reciprocal axes of the conventional cell."]}, "run_times": {"this_calculation": ["The learned potential PET-MAD, first guess at the structure, which DFT may not use (48 atoms): 28 s on 4 vCPUs (AMD EPYC).", "revPBE+D3 single point (48 atoms, 18 k-points, spin-polarised): 49 s on 4 vCPUs (AMD EPYC).", "revPBE+D3 single point (48 atoms, 72 k-points): 29 s on 16 vCPUs (AMD EPYC).", "revPBE+D3 relaxation (48 atoms, 18 k-points, 11 steps): 47 s on 16 vCPUs (AMD EPYC).", "revPBE+D3 single point with band energies, 3 runs (48 atoms, 18 k-points): from 26 s (bands at 14 k-points) to 88 s (bands at 50 k-points) on 16 vCPUs (Intel Xeon), summing to 2.4 min.", "s-dftd3, D3 dispersion energies at several volumes (48 atoms): 1 s on 4 vCPUs (Intel Xeon).", "Together these used 64 vCPU-minutes."]}}